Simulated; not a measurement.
{"material": "amorphous Al₆₆Si₂₈Hf₆ oxynitride with 26% N", "family": "amorphous high-κ oxides", "design": {"base": "Al", "second": "Hf", "second_percent": 6, "third": "Si", "third_percent": 28, "fourth": null, "fourth_percent": 0, "nitrogen": 26}, "nominal_atomic_percent": {"Al": 26.64, "Hf": 2.42, "N": 15.51, "O": 44.14, "Si": 11.3}, "method": "One cell of this glass, which learned potentials quenched from the melt and DFT then relaxed. One cell's values scatter about the glass's. Springs kept the hot anions from pairing. So fast a quench leaves more disorder than a real glass has, and the composition may really crystallise or unmix. VASP then calculated the cells in r²SCAN+rVV10 at one k-point, without spin. A cell counts as relaxed if no force is over 0.15 eV/Å. A learned potential proposes how the ions follow a strain or a field, and directions in which it slides are pinned. That can leave one cell's modulus a fifth too high. The moduli are Voigt's averages, an upper bound. Neighbours are counted within 1.32 times the cation's usual distance to its three nearest anions, and their means are over the cations. The mean bond length averages each kind of bond's median. The formation energy is from the elements' crystals and molecules, whose runs had their own cutoff and k-meshes, with no correction. The electrons' responses are plain r²SCAN's. The spectrum is of independent electrons on a finer mesh, with the empty bands raised by HSE06's shift. Tauc's line is fitted where α is 30,000 to 200,000 per cm, and no gap is given where it ends well below the cells' lowest transitions. The index is at 633 nm, from ε∞ in a finite field, with that spectrum's dispersion.", "check_against_measurements": {"summary": "Against measurements on dense films and bulk glasses of oxides and oxynitrides, this method's mean error, and its root-mean-square error in a change, were: density 1% low and 5% (45 cases); Young's modulus 18% low and 21% (29 cases); index 1% high and 3% (34 cases); dielectric constant κ 3% low and 37% (76 cases); Tauc gap 13% low and 23% (31 cases, and 1 with no value). Over amorphous materials of all sorts, they were 1% high and 2% for 50 bond lengths, and 1% high and 13% for 53 coordination numbers. No formation energy or thermal conductivity was compared.", "properties": {"density": {"bar": "met", "least_change_taken_as_resolved": "12%"}, "Young's modulus": {"bar": "missed, with an error in a change of 21% (23% among films), against a bar of 11% and 64% for predicting no change", "least_change_taken_as_resolved": "26%"}, "refractive index": {"bar": "missed, with an error in a change of 4.1% among films, against a bar of 3.5% and 19% for predicting no change", "least_change_taken_as_resolved": "7%"}, "dielectric constant κ": {"bar": "missed, with an error in a change of 37% (45% among films), against a bar of 15% and 90% for predicting no change", "least_change_taken_as_resolved": "57%"}, "Tauc gap": {"bar": "missed, with an error in a change of 23%, against a bar of 9% and 39% for predicting no change", "least_change_taken_as_resolved": "26%"}, "mean bond length": {"bar": "missed, with an error in a change of 2.7% among films, against a bar of 2% and 22% for predicting no change", "least_change_taken_as_resolved": "4%"}, "mean coordination number": {"bar": "missed, with an error in a change of 13% (15% among films), against a bar of 10% and 69% for predicting no change", "least_change_taken_as_resolved": "17%"}}}, "atoms_in_the_cell": {"Al": 26, "Hf": 3, "N": 16, "O": 43, "Si": 11}, "density_g_per_cm3": 3.563, "youngs_modulus_gpa": 171.947, "mean_coordination": 4.475, "mean_bond_length_angstrom": 1.826, "formation_energy_ev_per_atom": -2.635, "bulk_modulus_gpa": 124.342, "shear_modulus_gpa": 67.721, "failures": [], "structure_from_the_learned_potential": {"cubic_cell_side_angstrom": 10.467, "positions_angstrom": {"Al": [[4.769, 0.494, 8.486], [10.144, 3.682, 4.321], [6.544, 7.73, 1.829], [7.812, 0.021, 9.01], [3.24, 10.351, 3.07], [4.476, 7.311, 3.879], [2.489, 3.432, 5.666], [6.093, 10.46, 3.001], [6.712, 5.389, 7.914], [2.839, 8.619, 8.775], [7.342, 3.182, 2.663], [2.19, 2.868, 2.721], [1.874, 8.648, 5.163], [2.051, 8.146, 1.9], [8.408, 1.078, 4.203], [4.522, 9.425, 5.881], [4.943, 4.113, 4.052], [2.033, 0.79, 10.182], [10.077, 4.207, 1.275], [5.61, 4.645, 0.579], [3.902, 6.207, 6.155], [7.272, 8.183, 4.853], [10.428, 9.455, 10.328], [3.286, 5.351, 8.498], [7.269, 10.447, 6.186], [8.838, 7.792, 7.597]], "Hf": [[8.975, 1.552, 0.644], [5.607, 8.055, 8.23], [0.662, 6.51, 9.473]], "N": [[5.855, 9.375, 1.505], [7.865, 4.365, 6.872], [7.401, 9.958, 4.33], [8.376, 3.319, 4.141], [4.003, 0.579, 10.22], [5.362, 2.266, 8.12], [5.573, 2.805, 0.389], [4.244, 8.132, 10.024], [4.916, 6.084, 7.73], [8.093, 1.567, 6.006], [3.529, 7.857, 5.394], [5.835, 3.143, 5.318], [3.934, 9.482, 7.66], [10.279, 5.044, 5.493], [7.834, 1.805, 9.489], [8.618, 7.381, 5.745]], "O": [[7.509, 1.359, 2.452], [4.617, 1.14, 2.401], [0.947, 2.587, 5.151], [0.253, 8.368, 1.351], [9.793, 5.946, 8.018], [4.682, 5.711, 4.654], [0.575, 3.698, 2.686], [10.125, 6.754, 3.397], [0.423, 0.676, 0.552], [1.484, 10.332, 5.617], [10.079, 0.853, 3.788], [2.11, 1.213, 3.408], [10.018, 8.139, 9.074], [8.751, 10.039, 10.426], [6.648, 4.451, 9.452], [3.464, 2.12, 6.19], [2.296, 6.969, 8.373], [1.809, 1.973, 8.914], [4.583, 9.826, 4.076], [5.498, 0.526, 6.292], [0.748, 7.533, 5.729], [1.947, 8.986, 3.442], [3.651, 7.146, 2.288], [10.148, 5.903, 0.875], [2.842, 2.501, 1.137], [1.681, 4.644, 9.161], [8.216, 7.489, 1.634], [6.161, 9.933, 9.021], [5.872, 4.178, 2.538], [6.23, 7.495, 3.575], [8.488, 3.532, 1.393], [5.659, 6.416, 0.994], [10.418, 3.179, 10.372], [10.372, 3.42, 7.7], [1.619, 9.591, 9.558], [6.113, 8.56, 6.246], [8.265, 9.602, 7.531], [7.37, 7.037, 8.357], [3.059, 9.587, 1.448], [3.981, 5.265, 10.286], [2.164, 6.946, 0.529], [2.854, 4.827, 6.695], [3.167, 3.693, 3.94]], "Si": [[7.551, 3.131, 5.687], [10.007, 6.697, 5.091], [4.353, 1.839, 0.918], [0.968, 0.982, 4.613], [9.546, 4.666, 7.003], [0.851, 3.23, 8.988], [3.929, 6.749, 0.614], [5.056, 2.146, 6.443], [4.509, 9.538, 0.537], [9.715, 7.175, 1.901], [6.423, 2.758, 9.358]]}}, "structure_relaxed_by_dft": {"cubic_cell_side_angstrom": 10.464, "positions_angstrom": {"Al": [[4.772, 0.49, 8.459], [10.142, 3.676, 4.318], [6.545, 7.725, 1.832], [7.821, 0.03, 9.002], [3.239, 10.347, 3.067], [4.475, 7.294, 3.879], [2.485, 3.426, 5.666], [6.095, 10.461, 2.995], [6.713, 5.397, 7.921], [2.835, 8.616, 8.767], [7.326, 3.181, 2.647], [2.188, 2.858, 2.714], [1.878, 8.638, 5.169], [2.048, 8.143, 1.903], [8.395, 1.099, 4.196], [4.525, 9.426, 5.874], [4.93, 4.11, 4.05], [2.035, 0.795, 10.183], [10.076, 4.2, 1.271], [5.611, 4.647, 0.581], [3.901, 6.205, 6.165], [7.273, 8.187, 4.845], [10.431, 9.459, 10.327], [3.284, 5.343, 8.505], [7.273, 10.442, 6.182], [8.848, 7.795, 7.597]], "Hf": [[8.976, 1.56, 0.647], [5.618, 8.066, 8.218], [0.666, 6.513, 9.465]], "N": [[5.854, 9.367, 1.51], [7.854, 4.372, 6.866], [7.397, 9.968, 4.326], [8.37, 3.305, 4.132], [4.007, 0.579, 10.209], [5.349, 2.281, 8.122], [5.578, 2.809, 0.391], [4.244, 8.132, 10.016], [4.922, 6.082, 7.733], [8.084, 1.572, 6.005], [3.539, 7.852, 5.395], [5.826, 3.136, 5.31], [3.935, 9.473, 7.648], [10.275, 5.035, 5.496], [7.835, 1.809, 9.482], [8.616, 7.378, 5.74]], "O": [[7.498, 1.361, 2.441], [4.616, 1.139, 2.393], [0.943, 2.583, 5.153], [0.257, 8.366, 1.351], [9.79, 5.951, 8.018], [4.67, 5.702, 4.658], [0.574, 3.687, 2.684], [10.135, 6.734, 3.393], [0.431, 0.675, 0.572], [1.473, 10.321, 5.62], [10.067, 0.852, 3.782], [2.108, 1.209, 3.411], [10.02, 8.143, 9.071], [8.761, 10.048, 10.416], [6.65, 4.462, 9.456], [3.459, 2.108, 6.187], [2.305, 6.963, 8.374], [1.8, 1.962, 8.906], [4.58, 9.853, 4.09], [5.504, 0.526, 6.325], [0.756, 7.515, 5.734], [1.954, 8.979, 3.448], [3.643, 7.129, 2.293], [10.154, 5.895, 0.871], [2.837, 2.496, 1.127], [1.667, 4.646, 9.161], [8.221, 7.483, 1.644], [6.166, 9.937, 9.018], [5.859, 4.183, 2.538], [6.223, 7.492, 3.576], [8.483, 3.531, 1.387], [5.659, 6.419, 0.989], [10.41, 3.168, 10.368], [10.355, 3.411, 7.7], [1.624, 9.591, 9.56], [6.118, 8.565, 6.237], [8.264, 9.601, 7.524], [7.372, 7.045, 8.355], [3.063, 9.579, 1.448], [3.974, 5.258, 10.287], [2.164, 6.941, 0.526], [2.858, 4.815, 6.701], [3.159, 3.685, 3.94]], "Si": [[7.543, 3.133, 5.684], [10.004, 6.686, 5.093], [4.356, 1.838, 0.908], [0.96, 0.977, 4.614], [9.538, 4.668, 7.007], [0.847, 3.225, 8.983], [3.926, 6.749, 0.611], [5.051, 2.149, 6.445], [4.514, 9.535, 0.533], [9.725, 7.163, 1.898], [6.424, 2.765, 9.355]]}}, "run_times": ["melt and quench on the learned potential PET-MAD-S 1.6 (with VASP's single points, to correct its pressure), 6 runs (97 to 104 atoms): 6,421 to 7,418 s each on 4 vCPUs (AMD EPYC).", "r²SCAN+rVV10 relaxation in VASP, 6 runs (97 to 104 atoms): 212 to 471 s each on 16 vCPUs (AMD EPYC, Intel Xeon).", "r²SCAN response to a field in VASP, 4 runs (97 to 104 atoms): 531 to 1,048 s each on 16 vCPUs (AMD EPYC, Intel Xeon).", "r²SCAN+rVV10 force constants in VASP, 4 runs (97 to 104 atoms): 484 to 602 s each on 16 vCPUs (AMD EPYC, Intel Xeon).", "r²SCAN+rVV10 elastic constants in VASP, 6 runs (97 to 104 atoms): 597 to 1,151 s each on 16 vCPUs (AMD EPYC, Intel Xeon).", "HSE06 levels in VASP, 4 runs (97 to 104 atoms): 76 to 159 s each on 16 vCPUs (AMD EPYC, Intel Xeon).", "r²SCAN optical spectrum in VASP, 4 runs (97 to 104 atoms): 345 to 779 s each on 16 vCPUs (AMD EPYC, Intel Xeon).", "r²SCAN response to a field in VASP (again, by damped steps, as the Born charges had missed their sum rule) (99 atoms): 1,623 s on 16 vCPUs (AMD EPYC)."]}